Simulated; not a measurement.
{"material": "amorphous SiO₂/largely crystalline HfO₂ with an oxide layer of 75% Ti and 25% Ce", "family": "dipole layers between amorphous silica and largely crystalline hafnia", "design": {"dopant": "Ti", "codopant": "Ce", "share": 25}, "added_cations_1e14_per_cm2": {"Ce": 1.81, "Ti": 5.44}, "method": "Learned potentials made this structure. NEP89 quenched the two films, and PET-MAD relaxed them, and then, with every mass set to 25 u, melted the middle of the stack at 5000 K, held it at 3200 K for 4.5 ps, cooled it to 1400 K in 9 ps and then to 100 K, and relaxed it. r²SCAN at 500 eV (PAW, Γ point, dipole correction) then relaxed it for up to 12 steps, towards 0.12 eV/Å. Atoms tagged 0 stayed where the potentials put them, and those tagged 2 moved as one body. The undoped stacks' and crystalline oxides' values were calculated beforehand in the DFT code, with the same PAW files. A threshold shift is the vacuum step of a blank, which is the same stack with a layer of HfO₂, less this stack's.", "check_against_measurements": "This method missed its check: for six elements, differences between mean shifts were 0.32 V off, where 0.25 was allowed and predicting no change gives 0.44. That supports a large change's direction, and not its size. The other quantities are unchecked. No measured shift was compared for Ce. Measured with Ti alone, in other stacks: about +0.25 V for 1 nm of its oxide (Maeng et al., Applied Physics Letters 96, 082905, 2010).", "limits": "There is no silicon channel, gate metal or fixed charge, and the layer was put at the interface by hand. The potentials have no explicit long-range electrostatics. PET-MAD's energies favour large dipoles more than r²SCAN's do, so it probably exaggerates differences between layers. The slab's free faces can set its gap. The melt's height is fixed by an assumed volume for each oxide, which the added thickness mostly repeats.", "note": "This is one small glass. Its step scatters from glass to glass by 0.6 to 1.2 V, depending on the layer, so only the mean of many is a prediction. A state's shares are as the DFT code divides it among the atoms, and another division would give other shares.", "zero_of_the_shifts": "The blank only adds HfO₂ to HfO₂, which should shift nothing, yet its vacuum step lies 0.26 ± 0.05 V from that of the stack with no layer, for an unknown cause. So the zero of these shifts is unsure by about that much, and those from the blank were mostly more negative than the measured ones.", "threshold_shift_of_all_cells_V": {"mean": -0.278, "standard_error": 0.061, "cells": 122, "mean_from_the_stack_with_no_layer": -0.015}, "r2SCAN": {"vacuum_step_hafnia_less_silica_eV": -1.157, "slab_gap_eV": 1.428, "highest_filled_state_shares": {"Si": 0.0, "O": 0.95, "Hf": 0.05, "Ce": 0.0, "Ti": 0.0}, "lowest_empty_state_shares": {"Si": 0.0, "O": 0.05, "Hf": 0.0, "Ce": 0.94, "Ti": 0.0}, "threshold_shift_V": -0.371, "largest_force_left_eV_per_angstrom": 0.446, "dopants": {"Ce": {"effective_coordination_number": 5.73, "oxygen_bond_angstrom": 2.26, "share_of_its_oxygens_on_Si": 0.45, "share_of_its_oxygens_on_Hf": 0.55}, "Ti": {"effective_coordination_number": 4.51, "oxygen_bond_angstrom": 1.881, "share_of_its_oxygens_on_Si": 0.39, "share_of_its_oxygens_on_Hf": 0.71}}, "Si_O_Si_bridges": 37, "oxygens_on_one_Si": 22, "O_O_bonds": 0}, "structure_from_the_learned_potentials": {"cell_angstrom": [10.5, 10.5, 29.0], "elements": "Si O O O O O O O O O Si O Si O O Si Si Si O O O O Si O O O O O Si O O Si O O O Si Si O O O O O O O O Si O Si O O Si Si Si O Si Si Si Si O O Si O O Si O O O Si O O Si O O O Hf Hf Hf O O Hf Hf O O O O Hf O O O Hf O O Hf O O O Hf O O Hf Hf Hf O Hf O O O O Hf O Hf O O O Hf Hf O O O O Hf O Hf O Hf O O O O Hf O O O O O O O Hf O O O O Hf Hf O Ce O Ti O O O Ti O O O O O Ti Ce O Ti O Ti O Ti O O O", "tags": "101111111000101100001001001001001111110001001000101111111000110011000111211211111111222211121212121221211221222221112122212122121222112111211222111111111111111111111111", "positions_angstrom": [[9.071, 5.817, 15.695], [1.604, 3.578, 8.593], [9.018, 1.705, 9.471], [2.925, 2.243, 12.499], [6.594, 4.616, 12.868], [8.212, 9.777, 9.906], [6.976, 9.625, 12.764], [3.779, 6.541, 10.488], [5.262, 9.198, 10.737], [5.848, 6.997, 8.956], [1.526, 3.075, 7.06], [8.261, 9.441, 5.329], [9.136, 2.476, 10.868], [1.726, 1.472, 6.994], [1.891, 6.79, 12.381], [2.933, 5.811, 11.661], [8.939, 3.014, 5.975], [4.393, 4.19, 7.002], [9.164, 0.213, 7.452], [5.529, 4.785, 5.943], [4.0, 0.919, 10.43], [5.599, 0.946, 6.157], [9.341, 0.075, 5.834], [3.962, 5.344, 12.821], [7.541, 5.536, 7.513], [2.897, 3.779, 6.396], [9.96, 8.729, 13.802], [0.413, 10.182, 5.572], [8.28, 0.438, 8.772], [1.808, 5.796, 15.734], [4.138, 5.215, 8.235], [7.196, 8.347, 5.961], [0.164, 2.994, 10.882], [9.782, 7.179, 11.679], [0.38, 9.991, 10.453], [1.957, 1.371, 13.49], [1.272, 9.119, 9.41], [5.715, 4.744, 10.315], [1.435, 9.415, 7.812], [3.192, 10.084, 5.924], [8.231, 4.339, 5.272], [8.903, 1.524, 12.166], [5.116, 2.912, 7.698], [6.744, 0.899, 8.487], [8.441, 6.834, 9.632], [7.1, 5.345, 5.953], [7.702, 2.66, 6.998], [7.386, 6.855, 8.457], [2.801, 9.122, 9.938], [7.171, 6.848, 5.273], [1.019, 4.059, 10.026], [4.863, 5.859, 9.517], [4.278, 1.583, 11.877], [7.975, 3.61, 10.93], [4.18, 9.938, 9.765], [9.966, 6.731, 10.115], [5.727, 8.712, 12.217], [1.708, 10.411, 6.556], [7.702, 8.119, 7.49], [9.097, 1.572, 5.183], [6.464, 3.865, 11.432], [5.569, 2.546, 11.709], [4.488, 10.1, 8.153], [6.295, 1.896, 7.296], [0.565, 7.656, 9.401], [0.568, 2.104, 13.66], [5.653, 8.899, 5.979], [4.717, 10.113, 6.544], [10.487, 3.394, 6.486], [2.236, 4.537, 10.962], [2.088, 4.515, 16.692], [10.456, 5.247, 9.814], [4.767, 5.96, 23.817], [0.982, 5.737, 20.032], [5.462, 9.424, 17.446], [6.205, 9.463, 22.29], [6.317, 3.929, 15.986], [3.311, 2.561, 18.732], [8.625, 0.317, 14.525], [10.384, 2.333, 18.217], [0.174, 9.595, 18.397], [4.448, 10.179, 15.813], [3.846, 5.602, 20.022], [8.734, 5.795, 19.472], [2.325, 5.962, 23.766], [0.955, 2.462, 22.285], [10.017, 9.462, 23.816], [5.091, 0.713, 21.999], [0.995, 4.128, 17.902], [4.914, 6.128, 18.509], [1.278, 9.755, 20.088], [10.34, 7.712, 22.002], [3.463, 1.509, 16.765], [5.092, 7.711, 22.003], [6.352, 6.02, 20.168], [10.341, 4.213, 22.001], [9.288, 2.158, 14.511], [2.325, 2.462, 23.758], [2.615, 0.952, 14.947], [8.871, 4.21, 23.394], [6.208, 2.462, 22.295], [7.352, 4.177, 19.662], [10.017, 5.961, 23.816], [7.635, 7.631, 19.757], [6.825, 9.516, 20.174], [5.091, 4.211, 22.002], [2.366, 0.71, 21.803], [6.36, 7.703, 18.218], [0.956, 5.963, 22.29], [2.325, 9.466, 23.763], [3.619, 4.209, 23.391], [7.576, 2.464, 23.772], [7.619, 4.207, 21.81], [1.366, 0.788, 17.922], [2.434, 4.278, 19.622], [0.247, 6.976, 13.394], [7.618, 0.717, 21.81], [6.644, 0.471, 18.1], [7.618, 7.712, 21.809], [4.766, 9.461, 23.814], [3.619, 0.71, 23.388], [1.16, 2.452, 20.111], [6.205, 5.96, 22.292], [3.206, 5.216, 17.68], [3.62, 7.71, 23.392], [7.576, 9.465, 23.763], [9.309, 0.544, 19.007], [2.369, 4.213, 21.804], [3.912, 0.018, 18.377], [8.87, 7.711, 23.393], [10.019, 2.46, 23.814], [10.34, 0.711, 21.998], [6.898, 9.42, 15.905], [8.76, 3.099, 18.937], [4.766, 2.459, 23.817], [6.517, 2.366, 20.169], [1.264, 7.8, 17.941], [2.54, 0.828, 19.683], [7.576, 5.963, 23.765], [9.97, 5.429, 14.374], [2.548, 3.17, 16.033], [2.368, 7.711, 21.808], [0.956, 9.462, 22.289], [8.871, 0.711, 23.393], [6.092, 4.514, 17.997], [6.304, 0.616, 14.578], [4.681, 0.555, 13.09], [10.326, 6.431, 18.767], [2.252, 8.429, 15.18], [8.176, 4.55, 16.067], [9.931, 6.152, 17.026], [7.483, 0.75, 19.62], [8.298, 7.174, 15.267], [9.875, 2.208, 16.345], [2.011, 10.288, 12.977], [4.069, 7.711, 17.353], [9.502, 8.128, 19.212], [5.533, 5.953, 13.419], [9.195, 9.806, 11.796], [9.789, 9.307, 16.604], [8.694, 9.005, 15.311], [7.27, 2.598, 14.63], [2.413, 7.344, 16.621], [5.199, 2.228, 16.165], [3.256, 9.648, 14.2], [4.514, 8.541, 13.351], [5.486, 5.525, 15.23], [6.268, 7.18, 12.252]]}, "structure_after_r2SCAN": {"cell_angstrom": [10.5, 10.5, 29.0], "elements": "Si O O O O O O O O O Si O Si O O Si Si Si O O O O Si O O O O O Si O O Si O O O Si Si O O O O O O O O Si O Si O O Si Si Si O Si Si Si Si O O Si O O Si O O O Si O O Si O O O Hf Hf Hf O O Hf Hf O O O O Hf O O O Hf O O Hf O O O Hf O O Hf Hf Hf O Hf O O O O Hf O Hf O O O Hf Hf O O O O Hf O Hf O Hf O O O O Hf O O O O O O O Hf O O O O Hf Hf O Ce O Ti O O O Ti O O O O O Ti Ce O Ti O Ti O Ti O O O", "tags": "101111111000101100001001001001001111110001001000101111111000110011000111211211111111222211121212121221211221222221112122212122121222112111211222111111111111111111111111", "positions_angstrom": [[9.576, 5.589, 15.521], [1.604, 3.578, 8.593], [8.93, 1.778, 9.462], [3.258, 2.233, 12.477], [6.514, 4.663, 13.056], [8.355, 9.765, 9.875], [7.309, 9.561, 12.57], [3.777, 6.582, 10.447], [5.414, 9.153, 10.659], [5.848, 6.997, 8.956], [1.526, 3.075, 7.06], [8.261, 9.441, 5.329], [9.111, 2.605, 10.816], [1.726, 1.472, 6.994], [1.89, 6.87, 12.308], [2.948, 5.876, 11.639], [8.939, 3.014, 5.975], [4.393, 4.19, 7.002], [9.164, 0.213, 7.452], [5.529, 4.785, 5.943], [4.228, 0.92, 10.389], [5.599, 0.946, 6.157], [9.341, 0.075, 5.834], [3.986, 5.501, 12.825], [7.541, 5.536, 7.513], [2.897, 3.779, 6.396], [10.312, 8.828, 13.489], [0.413, 10.182, 5.572], [8.28, 0.438, 8.772], [2.172, 5.81, 15.436], [4.138, 5.215, 8.235], [7.196, 8.347, 5.961], [0.126, 3.144, 10.836], [9.687, 6.938, 11.712], [0.589, 10.356, 10.339], [2.281, 1.258, 13.352], [1.361, 9.259, 9.427], [5.682, 4.768, 10.419], [1.435, 9.415, 7.812], [3.192, 10.084, 5.924], [8.231, 4.339, 5.272], [8.959, 1.624, 12.098], [5.116, 2.912, 7.698], [6.744, 0.899, 8.487], [8.459, 6.834, 9.599], [7.1, 5.345, 5.953], [7.702, 2.66, 6.998], [7.386, 6.855, 8.457], [2.884, 9.15, 9.953], [7.171, 6.848, 5.273], [1.058, 4.142, 9.991], [4.872, 5.853, 9.521], [4.571, 1.545, 11.826], [8.042, 3.812, 11.012], [4.289, 9.92, 9.757], [9.96, 6.76, 10.117], [6.065, 8.627, 12.048], [1.708, 10.411, 6.556], [7.702, 8.119, 7.49], [9.097, 1.572, 5.183], [6.526, 3.984, 11.556], [5.848, 2.524, 11.73], [4.488, 10.1, 8.153], [6.295, 1.896, 7.296], [0.487, 7.902, 9.632], [0.824, 1.856, 13.351], [5.653, 8.899, 5.979], [4.717, 10.113, 6.544], [10.487, 3.394, 6.486], [2.257, 4.566, 10.985], [2.614, 4.517, 16.31], [10.603, 5.384, 9.622], [5.355, 5.929, 23.462], [1.532, 5.686, 19.68], [5.997, 9.395, 17.174], [6.794, 9.432, 21.936], [6.564, 4.037, 15.431], [3.893, 2.561, 18.39], [9.033, 0.424, 14.388], [10.924, 2.306, 17.94], [0.718, 9.58, 18.123], [4.95, 10.224, 15.572], [4.44, 5.506, 19.639], [9.243, 5.812, 19.259], [2.913, 5.931, 23.411], [1.543, 2.431, 21.93], [10.606, 9.431, 23.462], [5.679, 0.682, 21.644], [1.647, 3.95, 17.533], [5.465, 6.119, 18.108], [1.873, 9.709, 19.758], [10.928, 7.681, 21.648], [3.99, 1.528, 16.489], [5.68, 7.68, 21.649], [6.866, 6.002, 19.79], [10.929, 4.182, 21.646], [9.677, 2.378, 14.286], [2.913, 2.432, 23.404], [2.9, 0.875, 14.831], [9.459, 4.18, 23.039], [6.796, 2.431, 21.941], [7.841, 4.159, 19.256], [10.606, 5.93, 23.462], [8.138, 7.61, 19.41], [7.292, 9.498, 19.798], [5.679, 4.18, 21.648], [2.955, 0.679, 21.449], [6.946, 7.662, 17.813], [1.544, 5.932, 21.936], [2.913, 9.435, 23.409], [4.207, 4.179, 23.036], [8.164, 2.434, 23.418], [8.207, 4.176, 21.455], [1.929, 0.758, 17.609], [3.0, 4.249, 19.272], [0.232, 6.867, 13.312], [8.207, 0.686, 21.455], [7.261, 0.446, 17.695], [8.206, 7.681, 21.454], [5.354, 9.43, 23.46], [4.207, 0.679, 23.034], [1.736, 2.418, 19.775], [6.793, 5.93, 21.938], [3.64, 5.368, 17.306], [4.208, 7.679, 23.038], [8.164, 9.434, 23.409], [9.865, 0.549, 18.732], [2.957, 4.182, 21.45], [4.526, 0.058, 18.117], [9.458, 7.68, 23.038], [10.607, 2.43, 23.459], [10.928, 0.68, 21.644], [7.366, 9.285, 15.557], [9.356, 3.203, 18.611], [5.354, 2.428, 23.463], [7.09, 2.332, 19.794], [1.679, 7.742, 17.637], [3.11, 0.806, 19.362], [8.164, 5.932, 23.411], [10.364, 5.004, 14.183], [3.31, 3.282, 15.611], [2.956, 7.68, 21.454], [1.544, 9.431, 21.934], [9.46, 0.68, 23.039], [6.554, 4.479, 17.571], [6.777, 0.638, 14.317], [5.014, 0.43, 12.948], [10.816, 6.424, 18.535], [2.777, 8.441, 15.076], [8.422, 4.531, 15.774], [10.389, 5.797, 16.887], [8.02, 0.714, 19.266], [9.21, 7.082, 14.945], [10.365, 2.308, 16.068], [2.457, 10.204, 12.811], [4.537, 7.799, 17.21], [9.99, 8.151, 18.901], [5.51, 6.258, 13.389], [9.477, 9.978, 11.695], [10.303, 9.416, 16.323], [9.194, 9.108, 15.058], [7.643, 2.633, 14.264], [2.929, 7.261, 16.436], [5.721, 2.235, 15.832], [3.689, 9.629, 14.06], [4.948, 8.338, 13.287], [5.667, 5.845, 15.177], [6.554, 7.08, 12.03]]}, "run_times": ["melt and quench of 2 cells with the learned potential PET-MAD, 64 runs (168 atoms): 2,931 to 5,860 s each on 4 vCPUs (AMD EPYC).", "r²SCAN relaxation, 128 runs (168 atoms): 215 to 11,271 s each on 16 vCPUs (AMD EPYC, Intel Xeon).", "HSE06 single point, 4 runs (168 atoms): 455 to 694 s each on 16 vCPUs (AMD EPYC)."]}